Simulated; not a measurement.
{"formula": "MgCoGa3", "space_group": "Pnma", "property": "optical response and colour of a metal", "method": {"name": "r²SCAN", "program": "dft", "known_error": "In our tests on 21 metals, its reflectance near 633 nm missed the measured one by 4 percentage points in the median, but by 19 to 28 in copper, TiN and AuAl₂, and in an earlier test by 38 in VN."}, "notes": ["The spectrum is that of independent particles, without local fields or spin–orbit coupling. The free electrons' damping isn't calculated, but taken as 0.1 eV. The transitions between bands are smeared by 0.1 eV, and their lifetimes, which would smooth peaks and dips, are left out.", "A reflectance is a flat surface's at normal incidence, and the colour is that of its mirror reflection in daylight. They and ε are means over polarisations. The film is free-standing and has that mean ε, and the sunlight is AM1.5G. The sphere is far smaller than the wavelength, and a value for a range is a mean over photon energy. The dip is the lowest clear local minimum from 390 to 750 nm, and its place is only rough.", "The lowest plasmon is taken as the first energy at which ε₁ rises through zero with an ε₂ under 2, or under 5 if that zero is sharp. The strongest peak of energy loss can lie far higher. Over 8 eV ε₁ often grazes zero, so the plasmon can be many eV wide, and another zero could have counted. Its energy hasn't been tested against measurement.", "The remaining notes are on the crystal's structure and ground state.", "r²SCAN puts the magnetic metals Cr, Fe and Co too low in energy beside many of their compounds, so one that has been made can seem unstable, most of all where that element is among its competing phases."], "caution": "The crystal's structure or ground state is in some doubt; see the notes after the results.", "values": {"unscreened_plasma_energy_of_free_electrons_eV": 3.88, "least_unscreened_plasma_energy_over_polarisations_eV": 3.16, "polarisation_of_plasmon_and_onset": "along b", "lowest_plasmon_eV": 14.57, "interband_onset_eV": null, "reflectance_percent": {"450 nm": 57, "550 nm": 57, "633 nm": 54, "650 nm": 55}, "permittivity_at_633_nm": {"ε1": 2.2, "ε2": 21}, "dip_in_reflectance": {"wavelength_nm": 620, "reflectance_percent": 54}, "interband_ε2": {"0.5 eV": 80, "0.75 eV": 51, "1 eV": 44, "1.25 eV": 38, "1.5 eV": 28, "2 eV": 22, "3 eV": 19, "5 eV": 7.9}, "colour_CIELAB": {"L*": 80, "a*": -2, "b*": -1, "C*": 2}, "sunlight_absorbed_by_an_opaque_piece_percent": 38, "daylight_through_a_10_nm_film_percent": 18, "width_of_hyperbolic_range_eV": 0.0, "absorption_of_a_small_sphere_in_water_um2_per_um3": {"400 to 700 nm": 12, "700 to 1350 nm": 4.5}, "mean_interband_ε2_from_800_to_2500_nm": 45}, "structure": {"cell": {"a": 8.084, "b": 3.827, "c": 10.27}, "sites": [["Mg", "4c", 0.1805, 0.25, 0.0102], ["Co", "4c", 0.1376, 0.25, 0.6439], ["Ga", "4c", 0.0472, 0.25, 0.4194], ["Ga", "4c", 0.334, 0.25, 0.2865], ["Ga", "4c", 0.4158, 0.25, 0.7081]], "relaxed_in": "r²SCAN", "starting_structure": "a calculated one from the Alexandria database"}, "ground_state": {"method": "r²SCAN", "program": "dft", "energy_above_hull_meV_per_atom": 85, "magnetic_order": "none"}, "notes_on_the_results": {"notes": ["The free electrons' plasma energy is 3.88 eV (3.2 along a, 4.7 along b and 3.6 along c). The plasmon is given for light polarised along b, where the crystal conducts best. That polarisation's ε₁ first rises through zero at 2.03 eV, but with an ε₂ of 18 that is too damped to count as a plasmon. The lowest zero that is sharp, or has little loss, is the plasmon at 14.57 eV.", "For light polarised along b, the ε₂ of the transitions between bands is already over 1 at 0.3 eV, the lowest energy that is looked at, so no onset is given. A clear window, in which it stays under 1 just above the plasmon, is looked for only where the plasmon lies under 5 eV.", "At 633 nm, by axis, ε is 8.5 + 28i along a, −1.1 + 18i along b and −0.73 + 18i along c. Depending on the polarisation, it reflects 55% along a, 53% along b and 53% along c, a contrast of 2 points.", "The absorption of a small sphere of it in water has no strong, clear peak between 0.5 and 5 eV, but rises to 59 μm² per μm³ by 5 eV. The sphere's plasmon needs ε₁ near −3.5 and a small ε₂.", "From 1.25 eV to 2.03 eV, ε₁ is negative for one polarisation and positive for another, and that is the widest of several such stretches. But to count as hyperbolic it has to be larger in size than ε₂ in both, and no such range is 0.05 eV wide. Within that stretch it comes nearest at 1.84 eV, where ε is 8.0 + 26i along a, −3.6 + 19i along b and −5.6 + 18i along c.", "The remaining notes are on the crystal's structure and ground state.", "Started from a learned potential's guess instead, DFT relaxes the crystal into another form, with space group Pnma and 15.81 Å³ per atom, which is 4 meV per atom lower."]}, "run_times": {"this_property": ["r²SCAN single point with independent-particle optics (20 atoms, 192 k-points, 96-point k-mesh for the optics, 252 bands, k·p interpolation between the k-points): 1.7 min on 16 vCPUs (Intel Xeon)."]}}